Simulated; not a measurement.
{"formula": "CaAsS3", "space_group": "P2_1/c", "property": "effective masses", "method": {"name": "r²SCAN without spin–orbit coupling or phonons, as the bare bands' conductivity masses, averaged over each edge's carriers at 300 K", "program": "The DFT code and BoltzTraP2 26.3.1", "known_error": "In our tests against HSE06 with spin–orbit coupling, r²SCAN's mean masses were 8% off for the electrons of 12 semiconductors and 13% off for the holes of nine, which were mostly too light."}, "notes": ["A carrier's mass is the harmonic mean over directions.", "The distance to the next band is the least at one k-point, among the states within 0.1 eV of the edge.", "Spin–orbit coupling splits a degenerate valence top, and can make the holes' density-of-states mass lighter.", "Coordinates of k are in the reciprocal axes of the conventional cell.", "The remaining notes are on the crystal's structure and ground state.", "The gap in r²SCAN is typically 20 to 30% too narrow, by our tests."], "structure": {"cell": {"a": 6.731, "b": 7.373, "c": 11.407, "beta": 123.82}, "sites": [["Ca", "4e", 0.2137, 0.1201, 0.2565], ["As", "4e", 0.1474, 0.6151, 0.0712], ["S", "4e", 0.0791, 0.1813, 0.9255], ["S", "4e", 0.2822, 0.7032, 0.9485], ["S", "4e", 0.406, 0.0152, 0.767]], "relaxed_in": "r²SCAN", "starting_structure": "a calculated one from the Alexandria database"}, "values": {"electron_mass_mₑ": 2.0, "electron_masses_by_direction_mₑ": {"at 22° from the normal to the bc plane": 1.0, "along b": 2.7, "at 2° from [10−1]": 7.7}, "electron_density_of_states_mass_mₑ": 2.4, "effective_density_of_conduction_states_at_300_K_per_cm3": 9.2e+19, "conduction_bottom_at": "zone-boundary point k = (0.5, 0, 0)", "distance_to_the_next_conduction_band_eV": 0.11, "hole_mass_mₑ": 2.6, "hole_masses_by_direction_mₑ": {"at 4° from the normal to the ab plane": 1.2, "at 4° from a": 5.3, "along b": 7.5}, "hole_density_of_states_mass_mₑ": 7.3, "effective_density_of_valence_states_at_300_K_per_cm3": 5e+20, "valence_top_at": "zone-boundary point k = (0.5, 0.5, −0.5)", "distance_to_the_next_valence_band_eV": 0.0}, "ground_state": {"method": "r²SCAN", "program": "dft", "energy_above_hull_meV_per_atom": 53, "magnetic_order": "none"}, "notes_on_the_results": {"notes": ["Two bands meet at the valence top."]}, "run_times": {"this_property": ["r²SCAN single point with band energies, 6 runs (20 atoms, 24 k-points): from 12 s (bands at 54 k-points) to 39 s (bands at 320 k-points) on 16 vCPUs (AMD EPYC), summing to 2.5 min.", "r²SCAN single point with band energies (20 atoms, 24 k-points, bands at 1 k-point): 18 s on 4 vCPUs (AMD EPYC).", "BoltzTraP2, band interpolation and Boltzmann transport (20 atoms, 8 bands, 595 irreducible k-points): 26 s on 4 vCPUs (AMD EPYC).", "Together these used 44 vCPU-minutes."]}}